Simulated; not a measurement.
{"formula": "Ni2SiO4", "space_group": "Fd-3m", "property": "band gap", "method": {"name": "HSE06, without phonons or spin–orbit coupling", "program": "dft", "known_error": "In our tests on 44 magnetic insulators of 3d metals, HSE06 missed the measured gap, mostly an edge of absorption, by 0.7 eV on average, and was usually too wide."}, "notes": ["Whether the gap is direct is judged in the zone of the magnetic cell, which is twice as large as the crystal's primitive cell and folds its bands.", "Excitations within a partly filled d shell can absorb light far below this gap.", "The remaining notes are on the crystal's structure and ground state.", "The measured crystal that matches it was made under high pressure, and may be only metastable at normal pressure.", "r²SCAN+U can choose the wrong magnetic order, or give one to a crystal that really has none."], "structure": {"origin_choice": 2, "cell": {"a": 8.057}, "sites": [["Ni", "16c", 0, 0, 0], ["Si", "8b", 0.375, 0.375, 0.375], ["O", "32e", 0.2563, 0.2563, 0.2563]], "relaxed_in": "r²SCAN+U (U = 2.4 eV on Ni)", "starting_structure": "a measured one from the Crystallography Open Database"}, "values": {"band_gap_eV": 4.93, "gap_type": "indirect", "least_direct_gap_eV": 4.97, "sizes_of_the_largest_moments_within_atomic_spheres_μB": {"Ni": 1.72, "O": 0.1}}, "measured": ["Measured on Ni2SiO4 (Pnma): ordered moment 2.08 μB (for Ni, the larger of two sites' moments, at 2 K, by neutron diffraction, on a powder).", "Measured on Si(NiO2)2 (Pnma): ordered moment 2.03 μB (for Ni, 2 K, neutron powder diffraction)."], "ground_state": {"method": "r²SCAN+U", "program": "dft", "energy_above_hull_meV_per_atom": 0, "band_gap_eV": 3.68, "magnetic_order": "antiferromagnetic"}, "run_times": {"this_property": ["HSE06 single point (28 atoms, 32 k-points, spin-polarised): 1.7 min on 16 vCPUs (AMD EPYC)."]}}